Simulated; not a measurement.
{"formula": "TlReF6", "space_group": "C2/m", "property": "magnetic ground state among collinear orders", "method": {"name": "r²SCAN", "program": "dft", "known_error": "On insulators without a U in our tests, it told rightly whether a magnet has a net moment or is an antiferromagnet in 124 of 135, missed measured ordered moments by 0.4 μB on average, and gave an order to 9 of 22 that really have none. Its competing phases and elements may have used any of our builds. Put on one zero, their energies agreed within 0.13 meV per atom in nine of ten, but about one magnetic run in fifty ended in another state."}, "notes": ["The moments are spins alone, and a site's is that within a sphere whose radius is about 0.4 of its atom's shortest bond. That holds only a third to three quarters of a 4d or 5d ion's spin.", "A label such as F2 counts that element's sites, in the structure's order.", "The values with spin–orbit coupling rest on a further run, with no atom moved and the spins started along c. All the others leave it out.", "The magnetic orders were compared without spin–orbit coupling, which is strong on Re, and can change which is lowest."], "caution": "Some of these results are doubtful; see the notes after them.", "structure": {"cell": {"a": 6.882, "b": 7.875, "c": 4.98, "beta": 100.95}, "sites": [["Tl", "2a", 0, 0, 0], ["Re", "2d", 0, 0.5, 0.5], ["F", "4i", 0.236, 0, 0.5793], ["F", "8j", 0.0892, 0.3327, 0.7626]], "relaxed_in": "r²SCAN", "starting_structure": "a calculated one, made by putting other elements into a structure from the Materials Project or the Crystallography Open Database and relaxing it with the learned potential PET-OMat"}, "values": {"magnetic_order": "ferromagnetic", "kind_of_order_is_decided_in_this_method": false, "net_moment_μB_per_formula_unit": 2.0, "magnetisation_T": 0.18, "site_moments_μB": {"Re": 0.91, "F2": 0.04, "F1": 0.09}, "with_spin_orbit": {"sizes_of_spin_moments_μB": {"Re": 0.88}, "net_spin_moment_μB_per_formula_unit": 1.94}, "without_it_on_the_same_k_points": {"sizes_of_spin_moments_μB": {"Re": 0.91}, "net_spin_moment_μB_per_formula_unit": 2.0}, "list_of_orders": [{"order": "parallel spins", "energy_meV_per_magnetic_atom": 0}, {"order": "spins opposed in 1/3 of the Re–Re pairs at 5.13 Å", "energy_meV_per_magnetic_atom": 0.2}, {"order": "spins opposed in half of the Re–Re pairs at 5.13 Å", "energy_meV_per_magnetic_atom": 0.4}, {"order": "spins opposed in 2/3 of the Re–Re pairs at 5.13 Å", "energy_meV_per_magnetic_atom": 0.7}, {"order": "spins opposed in all of the Re–Re pairs at 5.13 Å", "energy_meV_per_magnetic_atom": 1.1}]}, "ground_state": {"method": "r²SCAN", "program": "dft", "energy_above_hull_meV_per_atom": 0}, "notes_on_the_results": {"notes": ["By their coarse meshes of k-points, the list's energies can be several meV off.", "The crystal's relaxation began in space group R-3m with 8 atoms in the primitive cell, and didn't keep that symmetry.", "The magnetic order is undecided, since the lowest states are too close to rank with confidence. One of them has opposed spins and no net moment, and the values are for another.", "This is the lowest state found from six collinear starts. The list's distances and energies, per Re, are from rougher runs with fewer k-points, on the structure to which parallel spins first relaxed. With the two compared states relaxed and with the full k-points, the best other state lies 0.5 meV per Re higher. The gap depends on the order: in r²SCAN and on the same k-points, another state, with opposed spins and no net moment, has a gap that is 0.11 eV wider. In the rougher runs, an opposed order at +1.1 meV per Re has a gap in r²SCAN that is 0.16 eV wider than parallel spins'. The list leaves out the state without moments, which lies at +1007.", "Parallel spins gain 17.7 meV per Re by a distortion that changes the crystal's symmetry, to which an opposed order led, and the comparison allows for that.", "Without a U, the gap in r²SCAN of a compound with moments on an open d shell can be several times too narrow."]}}